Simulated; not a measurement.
{"formula": "La3Ir2Cu2Si4", "space_group": "Immm", "property": "Bader charges", "method": {"name": "r²SCAN, with Bader's analysis of the density", "program": "our DFT code", "known_error": "In our tests on over 100 crystals, our DFT code's and VASP's mean charges of an element differed by 0.01 e in the median, and by about 0.3 e at most, in perchlorates, where our DFT code's match a calculation with all the electrons."}, "notes": ["Sites are numbered by element in the order of the structure's list, and are given only where an element's atoms differ by 0.05 e or more.", "A Bader charge is not an oxidation state: in a salt it's usually smaller, and in an alloy it also counts how the atoms share the space.", "Our own script averages the atoms' charges, and gives any maximum of the density on a bond between two like atoms of a non-metal or metalloid to those atoms.", "Electrons between the atoms, as in an electride, count as an atom's unless the density has a maximum there.", "The values leave out spin–orbit coupling."], "structure": {"cell": {"a": 4.144, "b": 4.213, "c": 24.47}, "sites": [["La", "2a", 0, 0, 0], ["La", "4j", 0.5, 0, 0.1467], ["Ir", "4i", 0, 0, 0.2492], ["Cu", "4j", 0.5, 0, 0.4025], ["Si", "4i", 0, 0, 0.4502], ["Si", "4j", 0.5, 0, 0.3016]], "relaxed_in": "r²SCAN", "starting_structure": "a calculated one from the Open Quantum Materials Database"}, "values": {"mean_charges_e": {"La": 1.52, "Ir": -1.41, "Cu": -0.6, "Si": -0.14}, "charges_of_unlike_sites_e": {"Si1": -0.86, "Si2": 0.59}, "mean_basin_volumes_Å3": {"La": 21.3, "Ir": 21.5, "Cu": 18.1, "Si": 17.6}}, "ground_state": {"method": "r²SCAN", "program": "our DFT code", "energy_above_hull_meV_per_atom": 0, "magnetic_order": "none"}, "run_times": {"this_property": ["Our DFT code, r²SCAN single point with Bader charges (11 atoms, 400 k-points): 59 s on 4 vCPUs (AMD EPYC)."]}}